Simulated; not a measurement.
{"material": "amorphous Hf₅₁Al₄₉ oxynitride with 34% N", "nominal_atomic_percent": {"Al": 19.6, "Hf": 20.4, "N": 20.4, "O": 39.6}, "how_its_cells_were_made": "The learned potential PET-MAD-S 1.6 cooled 6 melts of about 100 atoms (starting temperature 4100 to 4500 K) at 91 to 300 K/ps, with its pressure corrected to DFT's, to 45% of their starting temperature, and then to 300 K in a few ps. VASP, in r²SCAN+rVV10 without spin, then relaxed each glass's atoms and volume at 0 K. Springs kept the hot anions from pairing. So fast a quench leaves more disorder than a real glass has, and the composition may really crystallise or unmix.", "cell": "Number 1 of 6. One cell's values scatter about the glass's.", "atoms_in_the_cell": {"Al": 20, "Hf": 20, "N": 20, "O": 40}, "structure": {"method": "A learned potential's quench, last relaxed in r²SCAN+rVV10 by our DFT code.", "cubic_cell_side_angstrom": 10.507, "positions_angstrom": {"Al": [[7.76, 4.59, 2.09], [6.27, 7.31, 6.54], [5.3, 3.66, 1.32], [5.5, 2.99, 8.58], [7.51, 5.36, 9.77], [2.14, 4.37, 2.05], [2.43, 1.56, 3.88], [3.52, 8.23, 5.45], [0.33, 2.99, 5.4], [6.98, 4.33, 4.98], [4.58, 5.28, 6.66], [7.25, 10.09, 8.53], [4.06, 8.86, 2.24], [6.57, 8.87, 3.9], [1.9, 6.97, 3.18], [1.18, 9.84, 2.59], [6.7, 7.81, 1.17], [5.14, 2.87, 4.02], [8.68, 3.97, 7.59], [2.46, 4.75, 4.81]], "Hf": [[1.44, 6.42, 6.87], [4.91, 6.2, 3.98], [0.1, 4.54, 9.84], [9.14, 9.93, 0.36], [3.16, 4.92, 9.65], [7.96, 2.39, 10.26], [1.57, 10.29, 6.14], [2.61, 2.83, 7.35], [1.89, 7.73, 10.37], [8.69, 9.1, 6.1], [5.39, 0.71, 5.98], [3.57, 0.13, 8.7], [9.06, 7.63, 8.65], [5.47, 0.61, 1.04], [8.29, 1.49, 5.3], [5.09, 7.87, 9.35], [9.77, 7.05, 1.68], [10.2, 1.16, 8.4], [9.46, 6.3, 4.94], [10.39, 1.97, 1.95]], "N": [[10.3, 8.04, 10.44], [7.27, 0.34, 10.43], [6.12, 4.45, 3.23], [1.72, 0.91, 8.0], [9.9, 1.27, 0.03], [9.57, 3.09, 9.01], [3.43, 7.89, 3.61], [6.57, 2.53, 5.2], [1.49, 6.09, 8.96], [3.3, 6.31, 5.81], [4.54, 1.7, 7.61], [6.12, 5.7, 5.71], [7.41, 8.36, 7.48], [9.19, 9.81, 8.69], [7.03, 7.17, 9.97], [7.13, 3.81, 8.62], [4.18, 4.24, 8.11], [9.94, 7.33, 6.69], [1.31, 4.31, 6.32], [7.33, 10.27, 4.86]], "O": [[2.98, 8.72, 9.03], [8.24, 8.44, 1.72], [8.82, 5.67, 3.04], [3.76, 9.91, 6.33], [1.39, 6.21, 1.51], [6.58, 4.76, 0.72], [3.58, 4.09, 0.97], [1.89, 3.37, 3.6], [1.9, 10.29, 4.17], [1.73, 1.85, 5.58], [0.91, 6.03, 4.43], [0.74, 3.71, 1.13], [4.13, 1.45, 4.51], [3.81, 0.6, 0.05], [5.43, 8.19, 5.22], [1.82, 8.34, 6.17], [9.02, 5.35, 0.54], [5.38, 9.96, 2.86], [10.08, 0.07, 6.15], [4.07, 3.94, 5.23], [6.12, 7.38, 2.8], [2.41, 9.06, 1.43], [0.45, 8.11, 2.97], [10.04, 10.44, 2.22], [9.58, 2.5, 6.67], [8.62, 4.65, 5.77], [8.13, 7.8, 4.63], [5.21, 8.79, 0.77], [3.1, 5.43, 3.19], [3.78, 6.7, 10.44], [8.37, 2.94, 1.66], [5.7, 2.51, 10.38], [9.0, 5.57, 8.54], [5.02, 6.81, 7.72], [7.34, 0.8, 7.23], [1.73, 1.19, 2.26], [1.84, 3.46, 9.15], [5.47, 9.73, 8.64], [5.17, 2.2, 2.31], [9.79, 2.34, 4.06]]}}, "density": {"method": "The volume that VASP's r²SCAN+rVV10 gave after the learned potential's quench.", "known_error": "It was 4% from the measured density (root mean square) in 45 oxide glasses and dense films.", "g_per_cm3": 7.2}, "thermal_conductivity": {"method": "Calculated by the harmonic theory of Allen and Feldman, in r²SCAN+rVV10 without spin, by our plane-wave PAW DFT code. That relaxed the cell's atoms again at its volume, to 0.003 eV/Å, and found its force constants by perturbation theory, at 500 eV and Γ. They were interpolated to 4×4×4 wavevectors, with the long-ranged forces of the Born charges. A mode's diffusivity sums its couplings to the others by the heat flux, and we gave that sum's delta function a Gaussian's standard deviation of 1.4 meV, which is four spacings of the lower half of the modes. The modes have Bose–Einstein statistics, and the structure is frozen at every temperature. Anharmonicity, the long free paths of sound waves, any electrons' heat and a film's interfaces are left out.", "known_error": "It usually reads low, and it failed its check on films. For about 55 bulk oxide glasses at room temperature, it gave a median 0.8 of the measured value, and 0.65 to 1.1 for eight in ten. About a quarter of those were measured as diffusivities, which we multiplied by our own heat capacities. For 19 oxide and nitride films the median was 0.8 too, but that range was 0.5 to 1.6, and it predicted the changes between one laboratory's films no better than assuming none. In–Zn and In–Ga–Zn oxides read 0.45 to 0.75, and no oxide of Hf or Zr could be checked. Other temperatures are nearly unchecked, and the cold values can be much lower still, as Si₃N₄'s was at 100 K.", "at_300_k_w_per_m_k": 0.861, "along_x_y_and_z_at_300_k_w_per_m_k": [0.84, 0.9, 0.842], "by_temperature_w_per_m_k": {"100 K": 0.348, "150 K": 0.519, "200 K": 0.664, "250 K": 0.777, "300 K": 0.861, "400 K": 0.969, "500 K": 1.03, "600 K": 1.07}}, "dielectric_response": {"method": "Perturbation theory in r²SCAN+rVV10 by our DFT code, on a shifted 2×2×2 mesh, with the ions' part from the harmonic modes at Γ. One soft mode can dominate that part in a cell.", "known_error": "These weren't themselves checked against measurements. In 356 oxide cells both constants were a median 2% above those of a method in VASP, whose static constant erred by about 25% against measured oxides. That one was 1.6 to 1.8 times too high for five of nine films with much La or Zr, and only 0.4 to 0.6 of the four highest measured constants, those of Nb₂O₅, SrTa₂O₆, LaLuO₃ and a bismuth borate.", "electronic_dielectric_constant": 4.61, "static_dielectric_constant": 17.1, "mean_born_charges_e": {"Al": 2.95, "Hf": 4.61, "N": -2.83, "O": -2.36}}, "notes_on_the_results": {"remarks": ["1 of the 6 melts showed Bragg peaks at first, and ended amorphous only when cooled again, faster."]}, "run_times": ["r²SCAN+rVV10 relaxation, perturbation theory with a field and Allen–Feldman sums in our DFT code (100 atoms): 623 s on 16 vCPUs (AMD EPYC)."]}